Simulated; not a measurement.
{"formula": "Cs2MgSiS4", "space_group": "Fddd", "property": "refractive index and optical absorption", "method": {"name": "r²SCAN+rVV10 by independent particles, moved to HSE06's gap, without excitons, local fields, phonons or spin–orbit coupling", "program": "dft", "known_error": "In our tests on 54 crystals with direct gaps over 1.2 eV, it missed the refractive index measured below the gap by 3% on average, while Abbe numbers were about a quarter too high, and absorption near the edge was often only half the measured."}, "notes": ["The remaining notes are on the crystal's structure and ground state.", "The gap in r²SCAN+rVV10 is typically 20 to 30% too narrow, by our tests."], "structure": {"origin_choice": 2, "cell": {"a": 5.876, "b": 13.541, "c": 24.576}, "sites": [["Cs", "16g", 0.125, 0.125, 0.3011], ["Mg", "8a", 0.125, 0.125, 0.125], ["Si", "8b", 0.125, 0.125, 0.625], ["S", "32h", 0.0903, 0.2843, 0.8256]], "relaxed_in": "r²SCAN+rVV10", "starting_structure": "a calculated one from the Alexandria database"}, "values": {"refractive_index_at_long_wavelengths": 1.91, "electronic_permittivity": 3.64, "refractive_index_at_589_nm": 1.96, "refractive_index_at_589_nm_by_polarisation": {"along a": 1.99, "along b": 1.95, "along c": 1.94}, "birefringence_at_long_wavelengths": 0.05, "birefringence_at_589_nm": 0.056, "abbe_number": 26, "onset_of_direct_absorption_at_1_per_μm_eV": 4.88, "onset_above_band_gap_eV": 0.56, "onset_of_direct_absorption_at_10_per_μm_eV": 5.26, "direct_absorption_at_589_nm_per_μm": 0, "efficiency_of_an_ideal_solar_cell_0.5_μm_thick_by_direct_absorption_percent": 0.0}, "ground_state": {"method": "r²SCAN+rVV10", "program": "dft", "energy_above_hull_meV_per_atom": 27, "magnetic_order": "none"}, "notes_on_the_results": {"notes": ["Every transition is moved up by 0.56 eV, which makes the least direct gap 4.32 eV, as in HSE06. That is also its band gap.", "The transition across r²SCAN+rVV10's least direct gap, at Γ, is weak: its Kane energy 2|p|²/m is 0.02 eV, as a mean over polarisations (0.05 along a, 0.00 along b and 0.00 along c). The first transition at that point whose mean Kane energy is 1 eV or more lies 0.70 eV higher.", "Direct absorption that is under 1 per μm, but can still matter in a thick piece, begins at the least direct gap of 4.32 eV.", "Some polarisation reaches 1 per μm at 4.84 eV, and at 4.93 eV all of them do, a spread of 0.08 eV. By axis, it is first reached at 4.93 eV along a, 4.93 eV along b and 4.84 eV along c.", "Up to 11 eV, the mean ε₂, smoothed by 0.1 eV, has peaks of 5.3 at 6.4 eV and 7.1 at 8.0 eV.", "The onsets share the error of HSE06's gap. In our tests on crystals other than halides to which it gave 4 to 6 eV, HSE06 missed 14 measured band gaps by 0.4 eV on average, nearly always too narrow, and 28 edges of absorption by as much, either way."]}, "run_times": {"this_property": ["HSE06 single point with band energies (16 atoms, 15 k-points, bands at 5 k-points): 13 s on 16 vCPUs (Intel Xeon).", "r²SCAN+rVV10 single point with independent-particle optics (16 atoms, 40 k-points, 142 bands, k·p interpolation between the k-points): 53 s on 4 vCPUs (Intel Xeon).", "r²SCAN+rVV10 single point with independent-particle optics (16 atoms, 40 k-points, 1 k-point for the optics, 41 empty bands): 61 s on 4 vCPUs (Intel Xeon).", "Together these used 11 vCPU-minutes."]}}